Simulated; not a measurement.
{"formula": "Sc4NbCo5", "space_group": "P4/mmm", "property": "electric field gradients and quadrupole couplings", "method": {"name": "r²SCAN", "program": "dft", "known_error": "In our tests on 74 crystals, none a known magnet or with a U, 83 quadrupole couplings lay typically 10% from the measured ones, but small ones can be far off, and in four salts with nearly degenerate d orbitals Fe's Mössbauer splittings were mostly 1.6 to 3 times too large."}, "notes": ["The gradients are for atoms at rest. Vzz is the tensor's principal value of largest size. A coupling is the size of eQVzz/h, for the isotope's tabulated quadrupole moment Q (Stone, IAEA, INDC(NDS)-0833, 2021). A site's number counts its element's sites in the structure's order.", "The gradients are those of the magnetic state, whose order, uneven filling of the orbitals or slight distortion can give a site a gradient or an asymmetry that the structure's symmetry forbids. Where it makes a site's atoms differ, the largest is given. An NQR line leaves out the hyperfine field of that order, which would split it.", "The remaining notes are on the crystal's structure and ground state.", "r²SCAN puts the magnetic metals Cr, Fe and Co too low in energy beside many of their compounds, so one that has been made can seem unstable, most of all where that element is among its competing phases.", "r²SCAN can give a metal moments that are too large, or that the real one lacks, and can choose the wrong order."], "caution": "The crystal's structure or ground state is in some doubt; see the notes after the results.", "structure": {"cell": {"a": 3.125, "c": 15.791}, "sites": [["Sc", "2g", 0, 0, 0.202], ["Sc", "2g", 0, 0, 0.4003], ["Nb", "1a", 0, 0, 0], ["Co", "1d", 0.5, 0.5, 0.5], ["Co", "2h", 0.5, 0.5, 0.0888], ["Co", "2h", 0.5, 0.5, 0.2982]], "relaxed_in": "r²SCAN", "starting_structure": "a calculated one from the Alexandria database"}, "values": {"sites": {"Sc1": {"Vzz_1e21_V_per_m2": -0.79, "asymmetry": 0.0, "isotope": "45Sc", "quadrupole_coupling_size_MHz": 4.18, "highest_NQR_line_MHz": 0.897}, "Sc2": {"Vzz_1e21_V_per_m2": -0.47, "asymmetry": 0.0, "isotope": "45Sc", "quadrupole_coupling_size_MHz": 2.51, "highest_NQR_line_MHz": 0.537}, "Nb": {"Vzz_1e21_V_per_m2": 5.9, "asymmetry": 0.0, "Vzz_axis": "along c", "isotope": "93Nb", "quadrupole_coupling_size_MHz": 45.7, "highest_NQR_line_MHz": 7.61}, "Co1": {"Vzz_1e21_V_per_m2": 0.9, "asymmetry": 0.0, "isotope": "59Co", "quadrupole_coupling_size_MHz": 9.12, "highest_NQR_line_MHz": 1.95}, "Co2": {"Vzz_1e21_V_per_m2": -2.8, "asymmetry": 0.0, "isotope": "59Co", "quadrupole_coupling_size_MHz": 28.4, "highest_NQR_line_MHz": 6.08}, "Co3": {"Vzz_1e21_V_per_m2": 1.3, "asymmetry": 0.0, "isotope": "59Co", "quadrupole_coupling_size_MHz": 13.2, "highest_NQR_line_MHz": 2.83}}}, "ground_state": {"method": "r²SCAN", "program": "dft", "energy_above_hull_meV_per_atom": 17, "magnetic_order": "antiferromagnetic", "kind_of_order_is_decided_in_this_method": false}, "notes_on_the_results": {"notes": ["By Löwdin's projections, Nb's d orbitals hold 4.50 electrons, and dxy + dx²−y² − (dxz + dyz)/2 − dz² is +0.01, with z along the axis of Vzz. These counts move charge from anions to cations, so they compare only between sites with like neighbours, and to about 0.03 electron. A positive imbalance makes Vzz more positive, but uneven p orbitals, which aren't counted, often outweigh it.", "At Sc1, Sc2, Co1, Co2 and Co3, a coarser mesh of k-points may change the gradient by up to a quarter, or by 0.04 × 10²¹ V/m² where it is small.", "The remaining notes are on the crystal's structure and ground state.", "The magnetic order is undecided, since the lowest states are too close to rank with confidence."]}, "run_times": {"this_property": ["r²SCAN single point with electric field gradients, 2 runs (20 atoms, spin-polarised): 43 s (288 k-points) and 80 s (648 k-points) on 16 vCPUs (AMD EPYC).", "r²SCAN single point (20 atoms, 288 k-points, spin-polarised): 79 s on 16 vCPUs (AMD EPYC).", "Together these used 54 vCPU-minutes."]}}